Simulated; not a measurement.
{"formula": "TlOH", "space_group": "P2_1", "property": "spin–orbit splittings at the band edges", "method": {"name": "r²SCAN with spin–orbit coupling", "program": "dft", "known_error": "In our tests on 11 semiconductors with no atom heavier than tellurium, r²SCAN's split-off energies were typically 5% under the measured ones (in Carrier and Wei, arXiv:cond-mat/0403409), while its gaps are usually too narrow, and its spin splittings have had only one test against measurement (Sakano et al., arXiv:1205.3005)."}, "notes": ["The bands, and so the gap, were made self-consistent with spin–orbit coupling, with no atom moved.", "Coordinates of k are in the reciprocal axes of the conventional cell.", "The remaining notes are on the crystal's structure and ground state.", "The gap in r²SCAN+rVV10 is typically 20 to 30% too narrow, by our tests.", "With spin–orbit coupling a gap in r²SCAN+rVV10 is usually too narrow, so it needn't be nearer the real one than the gap without."], "caution": "The crystal's structure or ground state is in some doubt; see the notes after the results.", "values": {"r²SCAN_gap_without_the_coupling_eV": 1.62, "r²SCAN_gap_with_the_coupling_eV": 1.41, "valence_top_at": "near k = (0.28, 0, 0.01)", "conduction_bottom_at": "near k = (0.5, 0.48, 0)", "valence_spin_splitting_meV": 11, "conduction_spin_splitting_meV": 13, "conduction_spin_splitting_coefficient_α_eV_Å": 0.37}, "structure": {"cell": {"a": 3.596, "b": 5.452, "c": 4.885, "beta": 90.96}, "sites": [["Tl", "2a", 0.2425, 0, 0.311], ["O", "2a", 0.2612, 0.6505, 1.0006], ["H", "2a", 0.2772, 0.5155, 0.1289]], "relaxed_in": "r²SCAN+rVV10", "starting_structure": "a calculated one from the Alexandria database"}, "ground_state": {"method": "r²SCAN+rVV10", "program": "dft", "energy_above_hull_meV_per_atom": 0, "magnetic_order": "none"}, "notes_on_the_results": {"notes": ["Without the coupling, neither edge is a threefold level that lies clear of the other bands, so no split-off energy is given.", "Spins at the valence edge: the band's two branches lie 11 meV apart, with their spins along [2 0 3]. The edge is a valley away from the k-points at which time reversal makes them meet, so it has no linear coefficient. Of such points the band comes nearest to the edge at Γ, 386 meV lower, near which its branches part by 2αk, with α of 0.05 eV Å roughly along [1 0 0], under 0.05 roughly along [0 0 1], and next to nothing at right angles to both.", "Spins at the conduction edge: the band's two branches lie 13 meV apart. The edge lies 0.018 Å⁻¹ from the zone-boundary point k = (0.5, 0.5, 0), where time reversal makes them meet, and 3.0 meV lower than the band there. Near that point they part by 2αk, with a linear coefficient α of 0.37 eV Å along [0 1 0] and next to nothing across it. The spins keep mostly to one axis, along [0 1 0]. Their component along it makes up 100% of their squared length, with each direction of k weighted by its splitting squared. Rashba's pattern makes up 0% of the spins' squared length, with the same weights.", "The remaining notes are on the crystal's structure and ground state.", "The crystal's relaxation moved far from the starting structure."]}, "run_times": {"this_property": ["r²SCAN single point, 2 runs (6 atoms): 6 s (112 k-points) and 17 s (400 k-points) on 4 vCPUs (Intel Xeon).", "r²SCAN single point with band energies, 4 runs (6 atoms, 112 k-points): from 5 s (bands at 25 k-points) to 27 s (bands at 199 k-points) on 4 vCPUs (Intel Xeon), summing to 51 s.", "r²SCAN+SOC single point with band energies (6 atoms, 112 k-points, with a search for the band edges over many further k-points): 15 s on 16 vCPUs (Intel Xeon).", "Together these used 8.9 vCPU-minutes."]}}